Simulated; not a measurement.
{"formula": "Au9In4", "space_group": "P-43m", "property": "optical response and colour of a metal", "method": {"name": "r²SCAN", "program": "dft", "known_error": "In our tests on 21 metals, its reflectance near 633 nm missed the measured one by 4 percentage points in the median, but by 19 to 28 in copper, TiN and AuAl₂, and in an earlier test by 38 in VN."}, "notes": ["The spectrum is that of independent particles, without local fields or spin–orbit coupling. The free electrons' damping isn't calculated, but taken as 0.1 eV. The transitions between bands are smeared by 0.1 eV, and their lifetimes, which would smooth peaks and dips, are left out.", "A reflectance is a flat surface's at normal incidence, and the colour is that of its mirror reflection in daylight. They and ε are means over polarisations. The film is free-standing and has that mean ε, and the sunlight is AM1.5G. The sphere is far smaller than the wavelength, and a value for a range is a mean over photon energy.", "r²SCAN puts the filled d bands of Au too high, so any transitions from them begin too low, in a true metal by some tenths of an eV.", "The lowest plasmon is taken as the first energy at which ε₁ rises through zero with an ε₂ under 2, or under 5 if that zero is sharp. The strongest peak of energy loss can lie far higher. Over 8 eV ε₁ often grazes zero, so the plasmon can be many eV wide, and another zero could have counted. Its energy hasn't been tested against measurement."], "structure": {"cell": {"a": 9.945}, "sites": [["Au", "4e", 0.1086, 0.1086, 0.1086], ["Au", "4e", 0.3429, 0.3429, 0.3429], ["Au", "4e", 0.8187, 0.8187, 0.8187], ["Au", "6f", 0.3576, 0, 0], ["Au", "6g", 0.1384, 0.5, 0.5], ["Au", "12i", 0.1819, 0.1819, 0.5244], ["In", "4e", 0.6319, 0.6319, 0.6319], ["In", "12i", 0.3086, 0.3086, 0.0365]], "relaxed_in": "r²SCAN", "starting_structure": "a measured one from the Crystallography Open Database"}, "values": {"unscreened_plasma_energy_of_free_electrons_eV": 4.47, "lowest_plasmon_eV": 10.63, "interband_onset_eV": null, "reflectance_percent": {"450 nm": 70, "550 nm": 75, "633 nm": 78, "650 nm": 78}, "permittivity_at_633_nm": {"ε1": -22, "ε2": 19}, "interband_ε2": {"0.5 eV": 105, "0.75 eV": 119, "1 eV": 81, "1.25 eV": 50, "1.5 eV": 35, "2 eV": 18, "3 eV": 7.7, "5 eV": 4.1}, "plasmonic_quality_−ε1/ε2_at_633_nm": 1.2, "colour_CIELAB": {"L*": 90, "a*": 1, "b*": 4, "C*": 4}, "sunlight_absorbed_by_an_opaque_piece_percent": 23, "daylight_through_a_10_nm_film_percent": 22, "absorption_of_a_small_sphere_in_water_um2_per_um3": {"400 to 700 nm": 14, "700 to 1350 nm": 2.2}, "mean_interband_ε2_from_800_to_2500_nm": 77}, "ground_state": {"method": "r²SCAN", "program": "dft", "energy_above_hull_meV_per_atom": 23, "magnetic_order": "none"}, "notes_on_the_results": {"notes": ["With the transitions between bands, the lowest plasmon lies at 10.63 eV, where the mean ε₁ rises through zero and ε₂, with the free electrons' part, is 2.0.", "The mean ε₂ of the transitions between bands is already over 1 at 0.3 eV, the lowest energy that is looked at, so no onset is given. A clear window, in which it stays under 1 just above the plasmon, is looked for only where the plasmon lies under 5 eV.", "Between 0.5 and 5 eV, a small sphere of it in water absorbs with its most prominent peak at 4.20 eV, where its cross-section for each volume is 99 μm² per μm³ and ε is −2.6 + 4.4i. The sphere's plasmon needs ε₁ near −3.5 and a small ε₂."]}, "run_times": {"this_property": ["r²SCAN single point with independent-particle optics (52 atoms, 54 k-points, 731 bands, k·p interpolation between the k-points): 4.3 min on 16 vCPUs (Intel Xeon)."]}}